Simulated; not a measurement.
{"formula": "HgAsP", "space_group": "P1", "property": "spontaneous polarisation and its reversal", "method": {"name": "r²SCAN, with a search for a non-polar structure from which the Berry phase could be followed, at 0 K", "program": "The DFT code, with our own scripts for that search", "known_error": "In our tests on eight crystals a second program repeated the reference's energy within about 4 meV per atom, but those references all had sound paths to their crystals, and lay less than 200 meV per atom above them."}, "notes": ["The reference was relaxed with its symmetry held, and is given with its own axes, origin and order of sites.", "References were sought only in the crystal's primitive cell. An antipolar order that needs a larger cell wasn't tried, and could lie far lower, even below the crystal.", "The values leave out spin–orbit coupling."], "caution": "The crystal's structure or ground state is in some doubt; see the notes after the results.", "values": {"spontaneous_polarisation_μC_per_cm2": null, "switching_barrier_upper_bound_meV_per_atom": null, "polar_well_depth_upper_bound_meV_per_atom": 27.0, "ideal_switching_field_upper_bound_MV_per_cm": null, "reference_energy_above_the_crystal_meV_per_atom": 27.0, "reference_structure": {"space_group": "P-1", "cell": {"a": 4.424, "b": 4.468, "c": 7.637, "alpha": 77.91, "beta": 81.19, "gamma": 78.77}, "sites": [["Hg", "2i", 0.2278, 0.2237, 0.0175], ["As", "2i", 0.4531, 0.3728, 0.3754], ["P", "2i", 0.1341, 0.0608, 0.5939]]}}, "structure": {"cell": {"a": 4.883, "b": 5.065, "c": 6.478, "alpha": 73.37, "beta": 75.66, "gamma": 72.63}, "sites": [["Hg", "1a", 0, 0, 0], ["Hg", "1a", 0.4805, 0.4806, 0.0068], ["As", "1a", 0.6725, 0.7493, 0.3353], ["As", "1a", 0.6965, 0.9889, 0.6137], ["P", "1a", 0.0011, 0.3004, 0.4091], ["P", "1a", 0.2326, 0.3051, 0.6615]], "relaxed_in": "r²SCAN", "starting_structure": "a calculated one from the Alexandria database"}, "ground_state": {"method": "r²SCAN", "program": "dft", "energy_above_hull_meV_per_atom": 83, "magnetic_order": "none"}, "notes_on_the_results": {"notes": ["No polarisation or barrier is given. The reference is a non-polar structure halfway to the reversed crystal, but it has no gap, or one under 0.15 eV, in r²SCAN (whose gaps are usually too narrow). Each atom is taken straight to a nearby place of its kind in the reversed copy, so routes on which a group turns far, and most on which layers slide, aren't tried.", "The remaining notes are on the crystal's structure and ground state.", "In r²SCAN, a gap as narrow as this crystal's is often half the real one, or less."]}, "run_times": {"this_property": ["r²SCAN relaxation, 6 runs (6 atoms): from 22 s (120 k-points, 17 steps) to 79 s (660 k-points, 9 steps) on 16 vCPUs (Intel Xeon), summing to 4.6 min."]}}